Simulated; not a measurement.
{"formula": "Pb2IF3", "space_group": "Cmcm", "property": "spin–orbit splittings at the band edges", "method": {"name": "r²SCAN with spin–orbit coupling", "program": "dft", "known_error": "In our tests on 11 semiconductors with no atom heavier than tellurium, r²SCAN's split-off energies were typically 5% under the measured ones (in Carrier and Wei, arXiv:cond-mat/0403409), while its gaps are usually too narrow, and its spin splittings have had only one test against measurement (Sakano et al., arXiv:1205.3005)."}, "notes": ["The bands, and so the gap, were made self-consistent with spin–orbit coupling, with no atom moved.", "The crystal has an inversion, which with time reversal keeps every level twofold, so no band's spins are split.", "Coordinates of k are in the reciprocal axes of the conventional cell.", "The remaining notes are on the crystal's structure and ground state.", "Without spin–orbit coupling, the gap in r²SCAN of a halide of Tl or Pb is typically about 10% too narrow.", "With spin–orbit coupling a gap in r²SCAN is usually too narrow, so it needn't be nearer the real one than the gap without."], "structure": {"cell": {"a": 4.41, "b": 14.537, "c": 9.222}, "sites": [["Pb", "8f", 0, 0.1403, 0.0316], ["I", "4c", 0, 0.4916, 0.25], ["F", "4c", 0, 0.2054, 0.25], ["F", "8f", 0, 0.2937, 0.5382]], "relaxed_in": "r²SCAN", "starting_structure": "a calculated one from the Alexandria database"}, "values": {"r²SCAN_gap_without_the_coupling_eV": 3.47, "r²SCAN_gap_with_the_coupling_eV": 2.91, "valence_top_at": "zone-boundary point k = (0, 1, 0)", "conduction_bottom_at": "zone-boundary point k = (0.5, 0.5, 0)", "valence_spin_splitting_meV": 0, "valence_spin_splitting_coefficient_α_eV_Å": 0, "conduction_spin_splitting_meV": 0, "conduction_spin_splitting_coefficient_α_eV_Å": 0}, "ground_state": {"method": "r²SCAN", "program": "dft", "energy_above_hull_meV_per_atom": 40, "magnetic_order": "none"}, "notes_on_the_results": {"notes": ["Without the coupling, neither edge is a threefold level that lies clear of the other bands, so no split-off energy is given."]}, "run_times": {"this_property": ["r²SCAN+SOC single point with band energies (12 atoms, 45 k-points, with a search for the band edges over many further k-points): 21 s on 16 vCPUs (Intel Xeon)."]}}